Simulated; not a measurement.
{"formula": "Ni5Al3", "space_group": "Cmmm", "property": "surface energy and work function", "of": {"face": "(2 2 1)", "termination": "NiAl, with Ni3Al at 0.11 Å beneath it as cut"}, "method": {"name": "r²SCAN on a slab", "program": "dft", "known_error": "In our r²SCAN tests, work functions were 0.2 eV too low on average and up to 0.7 (37 faces of 16 crystals), and five elements' mean surface energies within 21% of measurement; compounds' are untested."}, "notes": ["The slab has no spin, so any moment that Ni would take up at the face is left out.", "The surface stress is rough: in our test on one face of a metal, it went from 0.8 to 1.9 N/m with the mesh and the thickness.", "The cut breaks 31.7 Ni–Al (2.38 to 2.54 Å), 18.1 Ni–Ni (2.47 to 2.63 Å) and 4.5 Al–Al (2.78 Å) bonds per nm², for the two new faces together.", "The slab is bare and stoichiometric. A learned potential (PET-OMat) chose its cut and starting positions, from which r²SCAN relaxed it. A reconstruction may have been missed, and no other thickness was tried."], "values": {"surface_energy_J_per_m2": 1.95, "work_function_eV": 4.88, "tensile_surface_stress_averaged_over_directions_N_per_m": 3.1, "outer_atoms_move_out_from_slab_middle_A": {"Ni": -0.13, "Al": 0.03}}, "structure": {"cell": {"a": 6.593, "b": 7.385, "c": 3.726}, "sites": [["Ni", "2a", 0, 0, 0], ["Ni", "4e", 0.25, 0.25, 0], ["Ni", "4h", 0.2765, 0, 0.5], ["Al", "2b", 0.5, 0, 0], ["Al", "4j", 0, 0.2206, 0.5]], "relaxed_in": "r²SCAN", "starting_structure": "a calculated one from the Materials Project", "slab": {"atoms": 40, "thickness_A": 10.3, "surface_cell": {"a": 4.95, "b": 8.95, "gamma": 86.4}}}, "ground_state": {"method": "r²SCAN", "program": "dft", "energy_above_hull_meV_per_atom": 0, "magnetic_order": "none"}, "run_times": {"this_property": ["The learned potential PET-OMat, first guess at the structure, which DFT may not use (8 atoms): 7 s on 4 vCPUs (AMD EPYC).", "The learned potential PET-OMat, screening and relaxations of candidate slabs, 3 runs (at most 112 atoms): from 27 s (1 face) to 2.6 min (12 faces) on 16 vCPUs, summing to 3.7 min.", "r²SCAN relaxation in a fixed cell, 4 runs (cell with vacuum, 4 steps): from 81 s (24 atoms, 64 k-points) to 4.1 min (40 atoms, 40 k-points) on 16 vCPUs (AMD EPYC), summing to 11 min.", "r²SCAN single point, 8 runs: from 12 s (8 atoms, 2,178 k-points) to 1.8 min (48 atoms, 88 k-points, cell with vacuum) on 16 vCPUs (AMD EPYC), summing to 6.8 min.", "Together these used 5.8 vCPU-hours.", "These runs were for 4 cuts of its faces together."]}}